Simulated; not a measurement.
{"formula": "CoF2", "space_group": "P4_2/mnm", "property": "an error bar on a formation energy", "method": {"name": "BEEF-vdW's ensemble, starting from the crystal as relaxed in r²SCAN+U (U = 2.3 eV on Co)", "program": "VASP 6.6.1", "settings": {"compare": "elements"}, "run_in": "BEEF-vdW", "as_run": ["Energies in BEEF-vdW, by VASP. Each spread is one standard deviation over its ensemble of functionals, with the structures and densities held.", "The crystal was relaxed again in BEEF-vdW, from its ground state's magnetic order, and its volume grew by 6.3%."], "by_quantity": ["formation energy: BEEF-vdW, with its ensemble's spread"], "in_general": "The crystal, its elements and competing phases are relaxed in BEEF-vdW, which has an ensemble of variants (Wellendorff et al., 2012). All variants are GGAs with the same dispersion, so their spread misses shared errors. Of our 124 nonmagnetic compounds, 65% had a measured enthalpy within one spread. BEEF-vdW's formation enthalpies averaged 0.18 eV per atom too shallow for insulators, 0.12 for carbides, nitrides and borides, and about right for intermetallics. VASP gives the energies, their parts, forces and stresses, and ASE makes the ensemble's members from the parts. Our own scripts step the structures to their minima, take differences between phases, and work out the members' spread and shares."}, "notes": ["Energies in BEEF-vdW, by VASP. Each spread is one standard deviation over its ensemble of functionals, with the structures and densities held.", "It wasn't set against any competing phase.", "BEEF-vdW is run without the Hubbard U that the ground state had on Co, so a partly filled shell's gap may shrink or close.", "All the ensemble's functionals are GGAs, so its spread leaves out what a U or exact exchange would do to d or f electrons with moments. Our 124 test compounds had no moments."], "structure": {"cell": {"a": 4.689, "c": 3.189}, "sites": [["Co", "2a", 0, 0, 0], ["F", "4f", 0.3042, 0.3042, 0]], "relaxed_in": "r²SCAN+U (U = 2.3 eV on Co)", "starting_structure": "a measured one from the Crystallography Open Database"}, "values": {"formation_energy_in_BEEF-vdW_in_eV_per_atom": -1.91, "spread_of_the_formation_energy_over_BEEF-vdW's_ensemble_in_eV_per_atom": 0.282}, "notes_on_the_results": {"notes": ["The crystal was relaxed again in BEEF-vdW, from its ground state's magnetic order, and its volume grew by 6.3%.", "Formation energy: −1.910 eV per atom, with a spread of 0.282, from ferromagnetic hcp Co (space group P6_3/mmc) and F₂ molecules."], "on_the_method": {"uncertainty_of_the_calculation": {"formation energy": "0.28 eV per atom"}}}, "run_times": {"this_calculation": ["VASP, BEEF-vdW single point, 3 runs (6 atoms, spin-polarised): from 40 s (72 k-points, light settings) to 68 s (384 k-points) on 16 vCPUs, summing to 2.6 min.", "The learned potential PET-OMat, finite-difference Hessian to precondition DFT's relaxation (6 atoms): 11 s on 4 vCPUs (AMD EPYC).", "VASP, BEEF-vdW relaxation (6 atoms, 128 k-points, spin-polarised, 4 steps): 1.8 min on 16 vCPUs (Intel Xeon).", "VASP, BEEF-vdW single point with its error ensemble, 3 runs: from 47 s (6 atoms, 250 k-points, spin-polarised) to 3.0 min (2 atoms, 1 k-point) on 16 vCPUs, summing to 4.8 min.", "Together these used 2.5 vCPU-hours."]}}